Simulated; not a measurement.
{"formula": "BaSiTeO6", "space_group": "P-31c", "property": "lattice thermal conductivity", "of": {"temperature_K": 600}, "method": {"name": "the phonons' Boltzmann equation with three-phonon, four-phonon and isotope scattering, and wave-like tunnelling between branches, on forces from r²SCAN", "program": "The DFT code, phono3py 4.13 and FourPhonon 1.3, with our own scripts for the force constants", "known_error": "In our test of r²SCAN near 300 K on 44 crystals that are bonded in three dimensions, it lay typically 13% above single crystals' measured values and 50% above polycrystals', and one in ten was off by a factor of 2."}, "notes": ["The crystal is taken as perfectly ordered, and any mixing of its elements on one kind of site, as in a solid solution, would usually lower the conductivity, and greatly if their masses differ widely.", "The conductivity is a mean over directions, for the perfect lattice as it is at 0 K, whether or not that survives to this temperature.", "The force constants were fitted to the forces in 78 randomly displaced supercells, with Born charges found by perturbation theory with r²SCAN.", "The strongest bonds set the cubic forces' share, which says little of a loosely held atom.", "The carriers' medians are weighted by the heat that each mode carries, and that of the free path needn't be the product of the other two. These medians follow whichever modes still carry the heat, so more scattering can raise them.", "The carriers' speed along a direction is only its part that way, and the figures that name no direction are of the mean.", "Branches are counted from the lowest at each wavevector.", "The phonons' mesh has 405 wavevectors, and a listed mode's share of the heat is that of all its equivalent wavevectors together. The modes nearest Γ also stand for the longer waves that the mesh misses, so their shares, and those of the lowest frequencies, depend on the mesh.", "Tunnelling between branches is in the conductivity, and is left out of the shares of the heat and of the medians.", "Wavevectors q are in the reciprocal axes of the conventional cell.", "The values leave out spin–orbit coupling.", "The remaining notes are on the crystal's structure and ground state.", "The gap in r²SCAN is typically 20 to 30% too narrow, by our tests."], "caution": "Some of these results are doubtful; see the notes after them.", "values": {"conductivity_W_per_m_K": 4.2, "conductivity_by_axis_W_per_m_K": {"a": 5.0, "b": 5.0, "c": 2.4}, "isotopically_pure_conductivity_W_per_m_K": 4.2, "conductivity_in_100_nm_grains_W_per_m_K": 3.4, "conductivity_by_axis_within_one_100_nm_grain_W_per_m_K": {"a": 4.2, "b": 4.2, "c": 1.8}, "frequency_below_which_heat_is_carried_in_100_nm_grains_cm-1": {"50%": 94, "90%": 307}, "percent_of_heat_by_the_lowest_three_branches_in_100_nm_grains": 33, "lattice_thermal_diffusivity_mm2_per_s": 1.6, "isochoric_heat_capacity_MJ_per_m3_K": 2.67, "heat_carriers": {"median_free_path_nm": 11, "median_speed_km_per_s": 2.8, "median_lifetime_ps": 5.1, "percent_of_heat_capacity_that_carries_half_the_heat": 2.3}, "heat_carriers_along_the_best_direction": {"median_speed_km_per_s": 2.2, "median_lifetime_ps": 4.6, "percent_of_heat_capacity_that_carries_half_the_heat": 1.5}, "heat_carriers_along_the_worst_direction": {"median_speed_km_per_s": 2.3, "median_lifetime_ps": 7.4, "percent_of_heat_capacity_that_carries_half_the_heat": 0.32}, "frequency_below_which_heat_is_carried_cm-1": {"50%": 80, "90%": 249}, "percent_of_heat_by_frequency_cm-1": {"0 to 50": 19, "50 to 100": 45, "100 to 150": 13, "150 to 200": 9, "200 to 250": 4, "250 to 300": 1, "300 to 350": 3, "350 to 400": 2, "over 400": 4}, "percent_of_heat_by_branch": {"1": 13, "2": 12, "3": 16, "4": 9, "5": 8, "6": 5, "7 to 54": 37}, "modes_that_carry_the_most_heat": [{"branch": 3, "at": "q = (1/9, 0, 0)", "equivalent_wavevectors": 6, "frequency_cm-1": 59, "speed_km_per_s": 6.0, "lifetime_ps": 16, "percent_of_heat": 7.4}, {"branch": 4, "at": "q = (1/9, 0, 1/5)", "equivalent_wavevectors": 12, "frequency_cm-1": 62, "speed_km_per_s": 5.6, "lifetime_ps": 9.0, "percent_of_heat": 5.9}, {"branch": 1, "at": "q = (1/9, 0, 1/5)", "equivalent_wavevectors": 12, "frequency_cm-1": 32, "speed_km_per_s": 3.4, "lifetime_ps": 15, "percent_of_heat": 3.5}, {"branch": 3, "at": "q = (0, 0, 1/5)", "equivalent_wavevectors": 2, "frequency_cm-1": 30, "speed_km_per_s": 5.2, "lifetime_ps": 44, "percent_of_heat": 3.4}, {"branch": 2, "at": "q = (1/9, 0, 1/5)", "equivalent_wavevectors": 12, "frequency_cm-1": 36, "speed_km_per_s": 3.7, "lifetime_ps": 11, "percent_of_heat": 3.0}, {"branch": 2, "at": "q = (1/9, 0, 0)", "equivalent_wavevectors": 6, "frequency_cm-1": 35, "speed_km_per_s": 3.9, "lifetime_ps": 8.9, "percent_of_heat": 1.7}, {"branch": 3, "at": "q = (1/9, 0, 2/5)", "equivalent_wavevectors": 12, "frequency_cm-1": 50, "speed_km_per_s": 2.9, "lifetime_ps": 12, "percent_of_heat": 1.6}, {"branch": 1, "at": "q = (1/9, 0, 2/5)", "equivalent_wavevectors": 12, "frequency_cm-1": 41, "speed_km_per_s": 3.4, "lifetime_ps": 7.4, "percent_of_heat": 1.4}], "heat_capacity_weighted_anharmonic_linewidth_percent_of_frequency": 2.4, "cubic_forces_at_classical_thermal_displacements_percent_of_harmonic": 16, "four_phonon_percent_of_heat_carrying_phonons_scattering": 8, "tunnelling_percent_of_conductivity": 9}, "structure": {"cell": {"a": 4.981, "c": 11.694}, "sites": [["Ba", "2b", 0, 0, 0], ["Si", "2c", "1/3", "2/3", 0.25], ["Te", "2d", "2/3", "1/3", 0.25], ["O", "12i", 0.0186, 0.3964, 0.1603]], "relaxed_in": "r²SCAN", "starting_structure": "a calculated one from the Alexandria database"}, "ground_state": {"method": "r²SCAN", "program": "dft", "energy_above_hull_meV_per_atom": 18, "magnetic_order": "none"}, "notes_on_the_results": {"notes": ["The conductivity would be 10% higher without four-phonon scattering, and 1% lower in the relaxation-time approximation.", "Our own correction for the longest sound waves, which phono3py's mesh samples poorly, gives 10% of the conductivity.", "The grains' walls are taken to scatter every phonon. The conductivity in grains includes 0.38 W/(m K) of tunnelling, which was calculated again with the walls' scattering added to the modes' widths. The values by axis within one grain include tunnelling.", "Tunnelling isn't calculated again for the mean values without four-phonon scattering and with one isotope of each element, but is held at 0.38 W/(m K).", "By the fitted force constants, the lowest optical mode at Γ is 63 cm⁻¹, moving the atoms mostly perpendicular to c, with 51% of its kinetic energy on Te, 38% on O and 11% on Si; and the lowest mode of the waves that double the cell, at A, is 38 cm⁻¹, moving the atoms mostly perpendicular to c, with 34% of its kinetic energy on Ba, 34% on Te and 25% on O. Under 40 cm⁻¹ the fit can be off by tens of cm⁻¹, and can hide a weak instability. A mode can be low because its atoms are heavy, so these shares needn't show which atom is held most loosely.", "A separate calculation of its harmonic spectrum, by frozen waves, found no imaginary mode at its own wavevectors."]}, "run_times": {"this_property": ["Drawing of randomly displaced supercells: 2 s on 4 vCPUs (AMD EPYC).", "r²SCAN single point, 50 runs: from 13 s (54 atoms, 3 k-points) to 59 s (90 atoms, 2 k-points) on 4 vCPUs (Intel Xeon), summing to 27 min.", "r²SCAN single point, 32 runs: from 6 s (72 atoms, 4 k-points) to 38 s (90 atoms, 3 k-points) on 16 vCPUs, summing to 8.0 min.", "r²SCAN DFPT permittivity and Born charges with their ground state (18 atoms, 48 k-points, further k-points of its own for the field's response): 15 s on 16 vCPUs (Intel Xeon).", "phono3py and FourPhonon, phonon Boltzmann transport with three-phonon scattering and randomly sampled four-phonon processes, after a fit of force constants to given forces (18 atoms, 405 three-phonon q-points): 6.3 min on 16 vCPUs (AMD EPYC).", "Together these used 5.6 vCPU-hours."]}}